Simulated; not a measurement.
{"formula": "Ca2GaGe3", "space_group": "Fmmm", "property": "Bader charges", "method": {"name": "r²SCAN, with Bader's analysis of the density", "program": "our DFT code", "known_error": "In our tests on over 100 crystals, our DFT code's and VASP's mean charges of an element differed by 0.01 e in the median, and by about 0.3 e at most, in perchlorates, where our DFT code's match a calculation with all the electrons."}, "notes": ["A Bader charge is not an oxidation state: in a salt it's usually smaller, and in an alloy it also counts how the atoms share the space.", "Our own script averages the atoms' charges, and gives any maximum of the density on a bond between two like atoms of a non-metal or metalloid to those atoms.", "Electrons between the atoms, as in an electride, count as an atom's unless the density has a maximum there."], "structure": {"cell": {"a": 8.115, "b": 8.61, "c": 15.727}, "sites": [["Ca", "8f", 0.25, 0.25, 0.25], ["Ca", "8h", 0, 0.2436, 0], ["Ga", "8i", 0, 0, 0.3331], ["Ge", "8i", 0, 0, 0.1747], ["Ge", "16n", 0.2501, 0, 0.083]], "relaxed_in": "r²SCAN", "starting_structure": "a calculated one from the Alexandria database"}, "values": {"mean_charges_e": {"Ca": 1.39, "Ga": -0.34, "Ge": -0.82}, "mean_basin_volumes_Å3": {"Ca": 14.9, "Ga": 23.6, "Ge": 28.0}}, "ground_state": {"method": "r²SCAN", "program": "our DFT code", "energy_above_hull_meV_per_atom": 115, "magnetic_order": "none"}, "run_times": {"this_property": ["Our DFT code, r²SCAN single point with Bader charges (12 atoms, 360 k-points): 15 s on 16 vCPUs (Intel Xeon)."]}}